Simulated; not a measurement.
{"formula": "Sr2Pb2Cu2RuO8Cl", "space_group": "P4/mmm", "property": "band gap", "method": {"name": "HSE06, without phonons or spin–orbit coupling", "program": "dft", "known_error": "In our tests on 44 magnetic insulators of 3d metals, HSE06 missed the measured gap, mostly an edge of absorption, by 0.7 eV on average, and was usually too wide."}, "notes": ["Whether the gap is direct is judged in the zone of the magnetic cell, which is twice as large as the crystal's primitive cell and folds its bands.", "Spin–orbit coupling, which is left out, may narrow or close this gap.", "In our tests on 186 insulators with lead, it took 0.3 eV off the gap in the median, and up to 1.4.", "HSE06 with spin–orbit coupling isn't set up here for magnets.", "The remaining notes are on the crystal's structure and ground state.", "r²SCAN binds monovalent Cu in oxides too weakly against divalent Cu and the metal, by about 0.1 eV for each Cu atom in our test against measurement. So it makes Cu₂O unstable against CuO and Cu, though the real one is stable.", "Without a U, r²SCAN can turn an insulating oxide or halide with moments into a metal.", "The magnetic orders were compared without spin–orbit coupling, which is strong on Ru, and can change which is lowest.", "r²SCAN can give a metal moments that are too large, or that the real one lacks, and can choose the wrong order."], "values": {"band_gap_eV": 1.06, "gap_type": "indirect", "least_direct_gap_eV": 1.41, "band_gap_with_spin_orbit_eV": null}, "structure": {"cell": {"a": 3.87, "c": 15.366}, "sites": [["Sr", "2g", 0, 0, 0.1441], ["Pb", "2g", 0, 0, 0.3746], ["Cu", "2h", 0.5, 0.5, 0.2683], ["Ru", "1c", 0.5, 0.5, 0], ["O", "2f", 0, 0.5, 0], ["O", "2h", 0.5, 0.5, 0.1256], ["O", "4i", 0, 0.5, 0.2779], ["Cl", "1d", 0.5, 0.5, 0.5]], "relaxed_in": "r²SCAN", "starting_structure": "a calculated one from the Materials Project"}, "ground_state": {"method": "r²SCAN", "program": "dft", "energy_above_hull_meV_per_atom": 20, "band_gap_eV": 0.0, "band_gap_with_spin_orbit_eV": 0.0, "magnetic_order": "antiferromagnetic"}, "notes_on_the_results": {"notes": ["The structure was relaxed as a metal's, since r²SCAN leaves it no gap.", "The remaining notes are on the crystal's structure and ground state.", "The crystal's relaxation began in space group Amm2 with 16 atoms in the primitive cell, and ended within 0.03 Å of the higher symmetry of space group P4/mmm."]}, "run_times": {"this_property": ["HSE06 single point with band energies (32 atoms, 49 k-points, bands at 5 k-points, spin-polarised): 2.5 min on 32 vCPUs (Intel Xeon)."]}}